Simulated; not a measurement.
{"formula": "Y6Bi3SbTe2", "space_group": "C2/m", "property": "Bader charges", "method": {"name": "r²SCAN+rVV10, with Bader's analysis of the density", "program": "our DFT code", "known_error": "In our tests on over 100 crystals, our DFT code's and VASP's mean charges of an element differed by 0.01 e in the median, and by about 0.3 e at most, in perchlorates, where our DFT code's match a calculation with all the electrons."}, "notes": ["A Bader charge is not an oxidation state: in a salt it's usually smaller, and in an alloy it also counts how the atoms share the space.", "Our own script averages the atoms' charges, and gives any maximum of the density on a bond between two like atoms of a non-metal or metalloid to those atoms.", "Electrons between the atoms, as in an electride, count as an atom's unless the density has a maximum there.", "The values leave out spin–orbit coupling."], "values": {"mean_charges_e": {"Y": 1.7, "Bi": -1.76, "Sb": -1.87, "Te": -1.51}, "mean_basin_volumes_Å3": {"Y": 17.3, "Bi": 43.8, "Sb": 43.0, "Te": 42.0}}, "structure": {"cell": {"a": 19.189, "b": 4.405, "c": 8.796, "beta": 103.2}, "sites": [["Y", "4i", 0.164, 0, 0.5788], ["Y", "4i", 0.1649, 0, 0.0857], ["Y", "4i", 0.4986, 0, 0.7445], ["Bi", "2a", 0, 0, 0], ["Bi", "4i", 0.3315, 0, 0.6667], ["Sb", "2c", 0, 0, 0.5], ["Te", "4i", 0.3328, 0, 0.1655]], "relaxed_in": "r²SCAN+rVV10", "starting_structure": "a calculated one from the Alexandria database"}, "ground_state": {"method": "r²SCAN+rVV10", "program": "our DFT code", "energy_above_hull_meV_per_atom": 6, "magnetic_order": "none"}, "run_times": {"this_property": ["Our DFT code, r²SCAN+rVV10 single point with Bader charges (12 atoms, 288 k-points): 33 s on 16 vCPUs (Intel Xeon)."]}}